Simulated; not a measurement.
{"formula": "HgCd3Te4", "space_group": "P-43m", "property": "band gap", "method": {"name": "HSE06, without phonons or spin–orbit coupling, but for the values that name the coupling", "program": "dft", "known_error": "In our tests on 150 semiconductors to which it gave 1 to 4 eV, HSE06 missed the measured gap by 0.3 eV on average, and was up to about 1 eV too narrow in ionic ones."}, "notes": ["The change that spin–orbit coupling makes to the gap is from HSE06 made self-consistent with it.", "In our tests on 16 gaps under 4 eV, HSE06 with the coupling was 0.2 eV narrower than measured on average, and it can be 1 eV narrower in an ionic crystal.", "The remaining notes are on the crystal's structure and ground state.", "The ground state's two gaps alone don't show whether spin–orbit coupling has inverted the bands."], "values": {"band_gap_eV": 1.12, "gap_type": "direct", "valence_top_at": "Γ", "conduction_bottom_at": "Γ", "least_direct_gap_eV": 1.12, "band_gap_with_spin_orbit_eV": 0.82, "least_direct_gap_with_spin_orbit_eV": 0.82}, "measured": ["Measured on Cd0.75Hg0.25Te (alloy, F-43m): optical gap 1.15 eV (film, electrodeposited as x = 0.72, annealed at 300 C with Hg loss, optical absorption).", "Measured on Cd0.75Hg0.25Te (alloy, F-43m): optical gap 1.03 eV (film, electrodeposited, annealed at 300 C, optical absorption)."], "structure": {"cell": {"a": 6.519}, "sites": [["Hg", "1a", 0, 0, 0], ["Cd", "3c", 0, 0.5, 0.5], ["Te", "4e", 0.2506, 0.2506, 0.2506]], "relaxed_in": "r²SCAN+rVV10", "starting_structure": "an ordered model of a disordered alloy, made by putting other elements into a structure from the Materials Project or the Crystallography Open Database and relaxing it with the learned potential PET-OMat"}, "ground_state": {"method": "r²SCAN+rVV10", "program": "dft", "energy_above_hull_meV_per_atom": 4, "band_gap_eV": 0.71, "band_gap_with_spin_orbit_eV": 0.45, "magnetic_order": "none"}, "run_times": {"this_property": ["HSE06 single point (8 atoms, 54 k-points): 13 s on 16 vCPUs (AMD EPYC).", "HSE06+SOC single point (8 atoms, 54 k-points): 73 s on 16 vCPUs (AMD EPYC).", "Together these used 23 vCPU-minutes."]}}